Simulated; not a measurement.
{"formula": "NiHf2S4", "space_group": "Fd-3m", "property": "band gap", "method": {"name": "HSE06, without phonons or spin–orbit coupling, but for the values that name the coupling", "program": "dft", "known_error": "In our tests HSE06 closed several narrow gaps, of up to 0.3 eV, and an optical one of 0.75 eV. A zero can also be false where the real crystal has a lower symmetry."}, "notes": ["The calculation keeps the crystal's symmetry, so it could miss a gap that needs orbitals or charges to order, or atoms to pair."], "caution": "The crystal's structure or ground state is in some doubt; see the notes after the results.", "structure": {"origin_choice": 2, "cell": {"a": 10.208}, "sites": [["Ni", "8a", 0.125, 0.125, 0.125], ["Hf", "16d", 0.5, 0.5, 0.5], ["S", "32e", 0.2498, 0.2498, 0.2498]], "relaxed_in": "r²SCAN", "starting_structure": "a calculated one from the Alexandria database"}, "values": {"band_gap_eV": 0.0, "band_gap_with_spin_orbit_eV": 0.0}, "ground_state": {"method": "r²SCAN", "program": "dft", "energy_above_hull_meV_per_atom": 72, "band_gap_eV": 0.0, "band_gap_with_spin_orbit_eV": 0.0, "magnetic_order": "none"}, "notes_on_the_results": {"notes": ["The valence and conduction bands overlap, by at least 0.03 eV.", "When HSE06 is made self-consistent with spin–orbit coupling, any gap is still under 0.05 eV.", "The remaining notes are on the crystal's structure and ground state.", "Another structure of this formula, one built by analogy with a form of NiZr₂S₄, in space group Cm, lies 59 meV per atom below the crystal."]}, "run_times": {"this_property": ["HSE06 single point with band energies (14 atoms, 4×4×4 k-mesh, bands at 6 k-points): 31 s on 16 vCPUs (Intel Xeon).", "HSE06 single point (14 atoms, 4×4×4 k-mesh): 50 s on 16 vCPUs (Intel Xeon).", "HSE06+SOC single point with band energies (14 atoms, 4×4×4 k-mesh, bands at 3 k-points): 5.3 min on 32 vCPUs (Intel Xeon).", "Together these used 3.2 vCPU-hours."]}}